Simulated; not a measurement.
{"formula": "TlV3O6(SeO3)2", "space_group": "P6_3", "property": "infrared spectrum", "method": {"name": "r²SCAN, from the harmonic vibrations at Γ and the Born charges", "program": "dft", "known_error": "In our tests of r²SCAN on 200 measured infrared and Raman lines of 41 crystals, half of the frequencies were within 1.6% and nine in ten within 7%, soft ones worst, but no intensity was compared with a measurement."}, "notes": ["By symmetry, the optical modes are 18E2, seen in Raman spectra alone; 17A + 17E1, seen in both Raman and infrared spectra; and 18B, seen in neither.", "Only a few kinds of bond are examined in naming a mode's motion, so it may also stretch others.", "The lines are at their harmonic, transverse frequencies. Stability away from Γ wasn't calculated. Intensities are areas, averaged over directions and for a mole of the formula as it's written. A relative one has the largest as 100, and is null where symmetry forbids the line. Brackets give the direction of the field that is absorbed. Only the main shares of the kinetic energy are given.", "The values leave out spin–orbit coupling.", "The remaining notes are on the crystal's structure and ground state.", "In our tests on thirteen oxides of pentavalent V, the gap in r²SCAN was from 13% narrower than the measured one to 30% wider, and more often wider."], "caution": "The crystal's structure or ground state is in some doubt; see the notes after the results.", "structure": {"cell": {"a": 7.096, "c": 11.607}, "sites": [["Tl", "2b", "1/3", "2/3", -0.0379], ["V", "6c", 0.1233, 0.334, 0.3203], ["Se", "2a", 0, 0, 0.1013], ["Se", "2b", "1/3", "2/3", 0.5438], ["O", "6c", 0.0801, 0.5383, 0.2956], ["O", "6c", 0.1174, 0.8662, 0.1653], ["O", "6c", 0.1224, 0.8699, 0.8529], ["O", "6c", 0.1983, 0.7825, 0.4813]], "relaxed_in": "r²SCAN", "starting_structure": "a measured one from the Crystallography Open Database"}, "values": {"infrared_active_lines": 34, "strongest_line_cm-1": 742, "its_intensity_km_per_mol": 7437, "total_intensity_km_per_mol": 20797, "highest_polar_longitudinal_frequency_cm-1": 970, "lines": [{"frequency_cm-1": 29, "symmetry": "B", "relative_intensity": null, "raman_active": false, "kinetic_energy": "Tl 94%"}, {"frequency_cm-1": 29, "symmetry": "E2", "relative_intensity": null, "raman_active": true, "kinetic_energy": "Tl 86%"}, {"frequency_cm-1": 32, "symmetry": "A (∥ c)", "relative_intensity": 0, "raman_active": true, "kinetic_energy": "Tl 71%"}, {"frequency_cm-1": 40, "symmetry": "E1 (⊥ c)", "relative_intensity": 0, "raman_active": true, "kinetic_energy": "Tl 71%"}, {"frequency_cm-1": 51, "symmetry": "E2", "relative_intensity": null, "raman_active": true, "kinetic_energy": "O 33%, Se 27%, V 26%"}, {"frequency_cm-1": 70, "symmetry": "B", "relative_intensity": null, "raman_active": false, "kinetic_energy": "O 34%, Se 31%, V 30%"}, {"frequency_cm-1": 119, "symmetry": "E2", "relative_intensity": null, "raman_active": true, "kinetic_energy": "V 34%, Se 33%, O 32%"}, {"frequency_cm-1": 121, "symmetry": "E1 (⊥ c)", "relative_intensity": 1, "raman_active": true, "kinetic_energy": "V 39%, O 33%, Se 27%"}, {"frequency_cm-1": 141, "symmetry": "E2", "relative_intensity": null, "raman_active": true, "kinetic_energy": "Se 56%, O 32%"}, {"frequency_cm-1": 141, "symmetry": "A (∥ c)", "relative_intensity": 0, "raman_active": true, "kinetic_energy": "O 74%, V 25%"}, {"frequency_cm-1": 148, "symmetry": "E1 (⊥ c)", "relative_intensity": 3, "raman_active": true, "kinetic_energy": "Se 60%, O 35%"}, {"frequency_cm-1": 161, "symmetry": "B", "relative_intensity": null, "raman_active": false, "kinetic_energy": "O 70%, V 29%"}, {"frequency_cm-1": 191, "symmetry": "E2", "relative_intensity": null, "raman_active": true, "kinetic_energy": "O 63%, V 28%"}, {"frequency_cm-1": 192, "symmetry": "E1 (⊥ c)", "relative_intensity": 0, "raman_active": true, "kinetic_energy": "O 60%, V 30%"}, {"frequency_cm-1": 195, "symmetry": "B", "relative_intensity": null, "raman_active": false, "kinetic_energy": "O 87%"}, {"frequency_cm-1": 212, "symmetry": "B", "relative_intensity": null, "raman_active": false, "kinetic_energy": "Se 51%, O 30%, V 19%"}, {"frequency_cm-1": 214, "symmetry": "A (∥ c)", "relative_intensity": 0, "raman_active": true, "kinetic_energy": "O 57%, Se 26%, V 17%"}, {"frequency_cm-1": 214, "symmetry": "E1 (⊥ c)", "relative_intensity": 10, "raman_active": true, "kinetic_energy": "O 88%"}, {"frequency_cm-1": 214, "symmetry": "E2", "relative_intensity": null, "raman_active": true, "kinetic_energy": "O 88%"}, {"frequency_cm-1": 217, "symmetry": "A (∥ c)", "relative_intensity": 0, "raman_active": true, "kinetic_energy": "O 47%, Se 38%"}, {"frequency_cm-1": 233, "symmetry": "E2", "relative_intensity": null, "raman_active": true, "kinetic_energy": "O 90%"}, {"frequency_cm-1": 235, "symmetry": "B", "relative_intensity": null, "raman_active": false, "kinetic_energy": "V 48%, O 39%"}, {"frequency_cm-1": 235, "symmetry": "E1 (⊥ c)", "relative_intensity": 4, "raman_active": true, "kinetic_energy": "O 91%"}, {"frequency_cm-1": 239, "symmetry": "A (∥ c)", "relative_intensity": 0, "raman_active": true, "kinetic_energy": "O 48%, V 45%"}, {"frequency_cm-1": 266, "symmetry": "E1 (⊥ c)", "relative_intensity": 13, "raman_active": true, "kinetic_energy": "O 78%, V 20%"}, {"frequency_cm-1": 268, "symmetry": "E2", "relative_intensity": null, "raman_active": true, "kinetic_energy": "O 74%, V 24%"}, {"frequency_cm-1": 279, "symmetry": "A (∥ c)", "relative_intensity": 0, "raman_active": true, "kinetic_energy": "O 64%, Se 22%"}, {"frequency_cm-1": 287, "symmetry": "B", "relative_intensity": null, "raman_active": false, "kinetic_energy": "O 68%, Se 22%"}, {"frequency_cm-1": 289, "symmetry": "A (∥ c)", "relative_intensity": 0, "raman_active": true, "kinetic_energy": "O 72%, Se 22%"}, {"frequency_cm-1": 290, "symmetry": "B", "relative_intensity": null, "raman_active": false, "kinetic_energy": "O 72%, Se 24%"}, {"frequency_cm-1": 296, "symmetry": "E1 (⊥ c)", "relative_intensity": 2, "raman_active": true, "kinetic_energy": "O 48%, V 45%"}, {"frequency_cm-1": 298, "symmetry": "E2", "relative_intensity": null, "raman_active": true, "kinetic_energy": "O 52%, V 41%"}, {"frequency_cm-1": 307, "symmetry": "A (∥ c)", "relative_intensity": 0, "raman_active": true, "kinetic_energy": "O 76%, V 17%"}, {"frequency_cm-1": 308, "symmetry": "B", "relative_intensity": null, "raman_active": false, "kinetic_energy": "O 72%, V 20%"}, {"frequency_cm-1": 331, "symmetry": "E2", "relative_intensity": null, "raman_active": true, "kinetic_energy": "O 89%"}, {"frequency_cm-1": 332, "symmetry": "B", "relative_intensity": null, "raman_active": false, "kinetic_energy": "O 76%"}, {"frequency_cm-1": 332, "symmetry": "A (∥ c)", "relative_intensity": 0, "raman_active": true, "kinetic_energy": "O 82%"}, {"frequency_cm-1": 345, "symmetry": "E1 (⊥ c)", "relative_intensity": 0, "raman_active": true, "kinetic_energy": "O 88%"}, {"frequency_cm-1": 387, "symmetry": "E1 (⊥ c)", "relative_intensity": 7, "raman_active": true, "kinetic_energy": "O 70%, V 26%"}, {"frequency_cm-1": 396, "symmetry": "E2", "relative_intensity": null, "raman_active": true, "kinetic_energy": "O 78%, V 18%"}, {"frequency_cm-1": 421, "symmetry": "E1 (⊥ c)", "relative_intensity": 1, "raman_active": true, "kinetic_energy": "O 96%"}, {"frequency_cm-1": 424, "symmetry": "E2", "relative_intensity": null, "raman_active": true, "kinetic_energy": "O 96%"}, {"frequency_cm-1": 432, "symmetry": "A (∥ c)", "relative_intensity": 15, "raman_active": true, "kinetic_energy": "V 63%, O 29%", "motion": "stretches V–O"}, {"frequency_cm-1": 433, "symmetry": "E1 (⊥ c)", "relative_intensity": 3, "raman_active": true, "kinetic_energy": "O 86%"}, {"frequency_cm-1": 436, "symmetry": "E2", "relative_intensity": null, "raman_active": true, "kinetic_energy": "O 80%, V 17%", "motion": "stretches V–O"}, {"frequency_cm-1": 453, "symmetry": "B", "relative_intensity": null, "raman_active": false, "kinetic_energy": "O 86%"}, {"frequency_cm-1": 455, "symmetry": "A (∥ c)", "relative_intensity": 0, "raman_active": true, "kinetic_energy": "O 90%"}, {"frequency_cm-1": 463, "symmetry": "B", "relative_intensity": null, "raman_active": false, "kinetic_energy": "O 66%, V 26%"}, {"frequency_cm-1": 480, "symmetry": "A (∥ c)", "relative_intensity": 4, "raman_active": true, "kinetic_energy": "O 94%"}, {"frequency_cm-1": 490, "symmetry": "E2", "relative_intensity": null, "raman_active": true, "kinetic_energy": "O 65%, V 30%"}, {"frequency_cm-1": 492, "symmetry": "E1 (⊥ c)", "relative_intensity": 10, "raman_active": true, "kinetic_energy": "O 65%, V 30%"}, {"frequency_cm-1": 520, "symmetry": "B", "relative_intensity": null, "raman_active": false, "kinetic_energy": "O 95%"}, {"frequency_cm-1": 520, "symmetry": "A (∥ c)", "relative_intensity": 0, "raman_active": true, "kinetic_energy": "O 95%"}, {"frequency_cm-1": 524, "symmetry": "B", "relative_intensity": null, "raman_active": false, "kinetic_energy": "O 73%, V 26%"}, {"frequency_cm-1": 645, "symmetry": "E1 (⊥ c)", "relative_intensity": 75, "raman_active": true, "kinetic_energy": "O 80%, Se 16%", "motion": "stretches Se–O"}, {"frequency_cm-1": 653, "symmetry": "E2", "relative_intensity": null, "raman_active": true, "kinetic_energy": "O 79%, Se 17%", "motion": "stretches Se–O"}, {"frequency_cm-1": 702, "symmetry": "E2", "relative_intensity": null, "raman_active": true, "kinetic_energy": "O 79%", "motion": "stretches Se–O"}, {"frequency_cm-1": 709, "symmetry": "E1 (⊥ c)", "relative_intensity": 10, "raman_active": true, "kinetic_energy": "O 79%", "motion": "stretches Se–O"}, {"frequency_cm-1": 742, "symmetry": "E1 (⊥ c)", "relative_intensity": 100, "raman_active": true, "kinetic_energy": "O 81%, V 18%", "motion": "stretches V–O"}, {"frequency_cm-1": 743, "symmetry": "E2", "relative_intensity": null, "raman_active": true, "kinetic_energy": "O 81%, V 18%", "motion": "stretches V–O"}, {"frequency_cm-1": 811, "symmetry": "A (∥ c)", "relative_intensity": 11, "raman_active": true, "kinetic_energy": "O 87%", "motion": "stretches V–O and Se–O"}, {"frequency_cm-1": 820, "symmetry": "A (∥ c)", "relative_intensity": 5, "raman_active": true, "kinetic_energy": "O 89%", "motion": "stretches V–O and Se–O"}, {"frequency_cm-1": 822, "symmetry": "B", "relative_intensity": null, "raman_active": false, "kinetic_energy": "O 85%", "motion": "stretches V–O"}, {"frequency_cm-1": 832, "symmetry": "B", "relative_intensity": null, "raman_active": false, "kinetic_energy": "O 89%", "motion": "stretches Se–O and V–O"}, {"frequency_cm-1": 834, "symmetry": "A (∥ c)", "relative_intensity": 0, "raman_active": true, "kinetic_energy": "O 92%", "motion": "stretches Se–O and V–O"}, {"frequency_cm-1": 858, "symmetry": "B", "relative_intensity": null, "raman_active": false, "kinetic_energy": "O 91%", "motion": "stretches Se–O and V–O"}, {"frequency_cm-1": 911, "symmetry": "A (∥ c)", "relative_intensity": 0, "raman_active": true, "kinetic_energy": "O 65%, V 35%", "motion": "stretches V–O"}, {"frequency_cm-1": 913, "symmetry": "B", "relative_intensity": null, "raman_active": false, "kinetic_energy": "O 64%, V 35%", "motion": "stretches V–O"}, {"frequency_cm-1": 967, "symmetry": "E2", "relative_intensity": null, "raman_active": true, "kinetic_energy": "O 85%", "motion": "stretches V–O"}, {"frequency_cm-1": 969, "symmetry": "E1 (⊥ c)", "relative_intensity": 0, "raman_active": true, "kinetic_energy": "O 85%", "motion": "stretches V–O"}]}, "ground_state": {"method": "r²SCAN", "program": "dft", "energy_above_hull_meV_per_atom": 0, "magnetic_order": "none"}, "notes_on_the_results": {"notes": ["The Born charges, as means over directions and each element's atoms, are 1.68 for Tl, 5.30 for V, 3.33 for Se and −2.02 for O. A line's dipole needn't follow from the mean Born charges, since their principal values run from 3.55 to 7.71 for V, from 1.61 to 4.11 for Se and from −4.75 to −0.64 for O.", "The remaining notes are on the crystal's structure and ground state.", "The crystal's relaxation moved far from the starting structure."]}, "run_times": {"this_property": ["r²SCAN DFPT Γ-point phonons, permittivity and Born charges with their ground state (36 atoms, 48 k-points, further k-points of its own for the field's response): 2.6 min on 16 vCPUs (AMD EPYC)."]}}